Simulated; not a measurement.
{"formula": "TiNiAuAl", "space_group": "F-43m", "property": "band gap", "method": {"name": "HSE06, without phonons or spin–orbit coupling", "program": "dft", "known_error": "In our tests HSE06 closed several narrow gaps, of up to 0.3 eV, and an optical one of 0.75 eV. A zero can also be false where the real crystal has a lower symmetry."}, "structure": {"cell": {"a": 6.154}, "sites": [["Ti", "4a", 0, 0, 0], ["Ni", "4c", 0.25, 0.25, 0.25], ["Au", "4d", 0.75, 0.75, 0.75], ["Al", "4b", 0.5, 0.5, 0.5]], "relaxed_in": "r²SCAN", "starting_structure": "a calculated one from the Alexandria database"}, "values": {"band_gap_eV": 0.0, "band_gap_with_spin_orbit_eV": null}, "ground_state": {"method": "r²SCAN", "program": "dft", "energy_above_hull_meV_per_atom": 105, "band_gap_eV": 0.0, "band_gap_with_spin_orbit_eV": 0.0, "magnetic_order": "none"}, "notes_on_the_results": {"notes": ["HSE06 with spin–orbit coupling wasn't run, since so plain a metal would have no gap with it either."]}, "run_times": {"this_property": ["HSE06 single point with band energies (4 atoms, 6×6×6 k-mesh, bands at 5 k-points): 7 s on 16 vCPUs (Intel Xeon)."]}}